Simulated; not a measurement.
{"formula": "LiAlSi2O6·H2O", "space_group": "P1", "property": "electronic permittivity and Born charges", "method": {"name": "HSE06 perturbation theory, with the ions held, on the structure from r²SCAN", "program": "dft", "known_error": "In our tests of HSE06 on 19 crystals without moments, the electronic permittivity was typically 2% from the measured one, and at worst 35% too low, but no tested crystal was molecular or hydrogen-bonded."}, "notes": ["The indices and the reflectance, at normal incidence, hold well below the gap and above the vibrations, and the polarisability is by Clausius and Mossotti's relation. A single permittivity is a mean over directions, and the single index and the reflectance follow from the mean electronic permittivity. The principal indices are listed lowest first, and the birefringence is their spread.", "Tensors have x along a and y in the plane of a and b, and a Born tensor is that of the atom at its site's listed position, with a row for each direction of the field. An element's sites are numbered in the structure's order.", "The structure's stability wasn't tested in HSE06.", "The remaining notes are on the crystal's structure and ground state.", "The gap in r²SCAN is typically 20 to 30% too narrow, by our tests."], "caution": "The crystal's structure or ground state is in some doubt; see the notes after the results.", "structure": {"cell": {"a": 4.932, "b": 7.627, "c": 8.593, "alpha": 114.5, "beta": 90.02, "gamma": 90.13}, "sites": [["Li", "1a", 0, 0, 0], ["Li", "1a", 0.4977, 0.7185, 0.386], ["Al", "1a", 0.0086, 0.9348, 0.3195], ["Al", "1a", 0.496, 0.9648, 0.7994], ["H", "1a", 0.2962, 0.3791, 0.217], ["H", "1a", 0.4366, 0.3867, 0.379], ["H", "1a", 0.7936, 0.3356, 0.1704], ["H", "1a", 0.9391, 0.33, 0.0103], ["Si", "1a", 0.4286, 0.3851, 0.8073], ["Si", "1a", 0.5089, 0.8082, 0.0793], ["Si", "1a", 0.9305, 0.3687, 0.5957], ["Si", "1a", 0.9962, 0.7742, 0.5921], ["O", "1a", 0.0319, 0.1793, 0.4408], ["O", "1a", 0.1127, 0.4141, 0.7668], ["O", "1a", 0.3173, 0.8252, 0.6113], ["O", "1a", 0.3307, 0.8384, 0.2468], ["O", "1a", 0.3727, 0.9137, 0.9687], ["O", "1a", 0.457, 0.43, 0.2885], ["O", "1a", 0.4536, 0.2076, 0.858], ["O", "1a", 0.5337, 0.5772, 0.9658], ["O", "1a", 0.612, 0.3544, 0.64], ["O", "1a", 0.8112, 0.8936, 0.1378], ["O", "1a", 0.8403, 0.9011, 0.7698], ["O", "1a", 0.869, 0.8131, 0.4351], ["O", "1a", 0.9568, 0.2873, 0.1012], ["O", "1a", 0.9549, 0.5461, 0.54]], "relaxed_in": "r²SCAN", "starting_structure": "a measured one from the Crystallography Open Database"}, "values": {"electronic_permittivity": 2.26, "refractive_index": 1.5, "principal_refractive_indices": [1.495, 1.505, 1.511], "birefringence": 0.016, "reflectance_below_the_gap": 0.04, "electronic_polarisability_Å3_per_formula_unit": 10.4, "electronic_permittivity_tensor": [[2.28, 0, 0], [0, 2.25, -0.01], [0, -0.01, 2.26]], "born_charges_e": [{"site": "Li1", "mean": 1.03, "tensor": [[1.06, 0.01, -0.05], [-0.01, 0.99, -0.03], [0, -0.04, 1.04]]}, {"site": "Li2", "mean": 1.03, "tensor": [[1.06, 0.01, 0], [-0.01, 0.99, -0.06], [0.03, -0.06, 1.05]]}, {"site": "Al1", "mean": 2.72, "tensor": [[2.64, -0.18, 0.12], [0.08, 2.62, 0.02], [-0.17, 0.03, 2.9]]}, {"site": "Al2", "mean": 2.67, "tensor": [[2.7, -0.02, 0.19], [-0.01, 2.82, -0.01], [-0.14, -0.09, 2.5]]}, {"site": "H1", "mean": 0.56, "tensor": [[0.73, 0.03, 0.24], [0.02, 0.35, 0.04], [0.23, 0.04, 0.59]]}, {"site": "H2", "mean": 0.44, "tensor": [[0.44, -0.03, 0.02], [-0.04, 0.4, -0.04], [0.03, -0.04, 0.49]]}, {"site": "H3", "mean": 0.55, "tensor": [[0.73, -0.03, -0.24], [-0.02, 0.35, 0.04], [-0.23, 0.05, 0.58]]}, {"site": "H4", "mean": 0.43, "tensor": [[0.44, 0.04, -0.02], [0.05, 0.4, -0.03], [-0.03, -0.02, 0.46]]}, {"site": "Si1", "mean": 3.24, "tensor": [[3.29, 0, -0.22], [0.09, 3.39, 0.09], [0.29, 0.11, 3.05]]}, {"site": "Si2", "mean": 3.15, "tensor": [[3.06, 0.2, -0.08], [-0.07, 3.05, 0.03], [0.15, 0.11, 3.35]]}, {"site": "Si3", "mean": 3.24, "tensor": [[3.32, 0, 0.2], [-0.08, 3.39, 0.01], [-0.27, 0.14, 3.01]]}, {"site": "Si4", "mean": 3.09, "tensor": [[3.08, 0.02, -0.16], [0.02, 3.28, -0.01], [0.12, -0.14, 2.91]]}, {"site": "O1", "mean": -1.69, "tensor": [[-1.2, 0.09, 0.08], [0.11, -1.94, -0.72], [0.21, -0.73, -1.91]]}, {"site": "O2", "mean": -1.68, "tensor": [[-2.26, 0.26, -0.67], [0.27, -1.2, 0.2], [-0.62, 0.16, -1.58]]}, {"site": "O3", "mean": -1.66, "tensor": [[-2.18, -0.2, -0.32], [-0.24, -1.22, -0.09], [-0.3, -0.06, -1.58]]}, {"site": "O4", "mean": -1.69, "tensor": [[-1.96, 0.05, 0.55], [0.08, -1.21, 0.15], [0.59, 0.19, -1.9]]}, {"site": "O5", "mean": -1.69, "tensor": [[-1.47, 0.14, -0.04], [0.17, -1.81, 0.65], [-0.02, 0.61, -1.78]]}, {"site": "O6", "mean": -0.94, "tensor": [[-1.06, 0.07, -0.03], [0.08, -0.79, -0.08], [-0.01, -0.1, -0.98]]}, {"site": "O7", "mean": -1.7, "tensor": [[-1.23, 0.1, 0], [0.12, -2.68, 0.03], [-0.03, 0.05, -1.18]]}, {"site": "O8", "mean": -1.71, "tensor": [[-1.1, -0.1, -0.08], [-0.11, -2.06, -0.88], [-0.21, -0.93, -1.98]]}, {"site": "O9", "mean": -1.69, "tensor": [[-2.3, -0.25, 0.68], [-0.27, -1.19, 0.21], [0.62, 0.18, -1.59]]}, {"site": "O10", "mean": -1.69, "tensor": [[-2.13, -0.18, -0.49], [-0.2, -1.21, 0.07], [-0.54, 0.09, -1.72]]}, {"site": "O11", "mean": -1.67, "tensor": [[-1.98, 0.18, 0.43], [0.21, -1.23, -0.15], [0.4, -0.1, -1.8]]}, {"site": "O12", "mean": -1.68, "tensor": [[-1.46, -0.01, -0.13], [-0.02, -1.74, 0.64], [-0.15, 0.62, -1.84]]}, {"site": "O13", "mean": -0.94, "tensor": [[-1.08, -0.07, 0.04], [-0.08, -0.79, -0.09], [0.01, -0.11, -0.97]]}, {"site": "O14", "mean": -1.72, "tensor": [[-1.13, -0.14, -0.01], [-0.15, -2.93, 0], [0.02, 0.04, -1.1]]}]}, "measured": ["Measured on LiAlSi2O6(H2O) (bikitaite): refractive index 1.521 (at 589 nm, middle principal value).", "Measured on LiAlSi2O6(H2O) (bikitaite): refractive index 1.523 (at 589 nm, greatest principal value).", "Measured on LiAlSi2O6(H2O) (bikitaite): refractive index 1.52 (single crystal, at 589 nm, middle principal value, natural mineral)."], "ground_state": {"method": "r²SCAN", "program": "dft", "energy_above_hull_meV_per_atom": 2, "magnetic_order": "none"}, "notes_on_the_results": {"notes": ["The remaining notes are on the crystal's structure and ground state.", "Learned potentials relaxed some other structures of this formula and put them higher, and DFT didn't calculate them, so one may still be lower."]}, "run_times": {"this_property": ["HSE06 single point (26 atoms, 12 k-points): 16 s on 16 vCPUs (AMD EPYC).", "HSE06 DFPT permittivity and Born charges with their ground state (26 atoms, 12 k-points, further k-points of its own for the field's response): 71 s on 16 vCPUs (AMD EPYC).", "Together these used 23 vCPU-minutes."]}}